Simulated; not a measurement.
{"formula": "SrAuAl", "space_group": "P2_13", "property": "plasma frequency and Fermi velocity", "method": {"name": "r²SCAN", "program": "The DFT code and BoltzTraP2 26.3.1", "known_error": "In our tests on 28 metals, its plasma frequencies missed the measured ones by 13% in the median and were mostly too high, most of all in the magnets Fe and FeSn, at 1.7 and 2.6 times the measured."}, "notes": ["BoltzTraP2 interpolated the bands from 48 irreducible k-points. The sums over the Fermi surface are at 300 K, without spin–orbit coupling. The plasma frequency is Drude's, unscreened. All electrons are taken to have one mean free path λ, which isn't calculated. Correlations that make electrons heavier are left out."], "values": {"plasma_frequency_eV": 2.52, "rms_fermi_velocity_1e5_m_per_s": 5.32, "resistivity_times_mean_free_path_1e-16_ohm_m2": 44.0}, "structure": {"cell": {"a": 6.829}, "sites": [["Sr", "4a", 0.1062, 0.1062, 0.1062], ["Au", "4a", 0.8291, 0.8291, 0.8291], ["Al", "4a", 0.4098, 0.4098, 0.4098]], "relaxed_in": "r²SCAN", "starting_structure": "a calculated one from the Alexandria database"}, "ground_state": {"method": "r²SCAN", "program": "dft", "energy_above_hull_meV_per_atom": 0, "magnetic_order": "none"}, "notes_on_the_results": {"notes": ["On their own k-mesh, these sums have 0.23 states per eV and atom at the Fermi level."]}, "run_times": {"this_property": ["r²SCAN single point with band energies (12 atoms, 128 k-points, bands at 22 k-points): 20 s on 4 vCPUs (AMD EPYC).", "r²SCAN single point with band energies, 2 runs (12 atoms, 128 k-points): 11 s (bands at 48 k-points) and 28 s (bands at 320 k-points) on 16 vCPUs (AMD EPYC).", "BoltzTraP2, band interpolation and Boltzmann transport, 2 runs (12 atoms, 8 bands): 4 s (48 irreducible k-points) and 6 s (22 irreducible k-points) on 4 vCPUs.", "Together these used 12 vCPU-minutes."]}}